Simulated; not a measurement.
{"formula": "Ga2O3", "crystal": "β-Ga2O3", "space_group": "C2/m", "property": "how much a point defect lowers the lattice thermal conductivity", "of": {"defect": "B between the atoms", "charge": 3, "unpaired_electrons": 0, "masses_amu": {"B": 10.8}, "1e20_per_cm3_as_percent_of_the_atoms": 0.11}, "method": {"programs": "VASP 6.6.1, with our own scripts for the relaxations and force constants", "steps": ["The defect's spin and starting structure were taken from a separate search of ours in VASP, among several structures. By that search's energies in r²SCAN, set against HSE06's band edges, this is its stable charge for Fermi levels from 0 to 3.54 eV above the valence-band top, in a gap of 4.2 eV.", "The aim was to relax it in r²SCAN in supercells of 90 and 160 sites, and in HSE06 and PBEsol in 90, in a uniform background charge, and to take its force constants from moving the nearby atoms by ±0.02 Å, for its scattering of phonons. The runs have a cutoff of 420 eV and one k-point, away from Γ."], "sites_in_the_supercells": {"small": 90, "large": 160}}, "no_result": "Its force constants in r²SCAN, in the large supercell, leave one distortion unstable, but relaxing along that gained under 1 meV. So either its well is too flat for these force constants to resolve, or the single k-point has softened it, and no harmonic scattering rates can be given.", "structure": {"host": {"cell_in_Å": {"r²SCAN": {"a": 12.276, "b": 3.047, "c": 5.822, "β": 103.8}, "HSE06": {"a": 12.285, "b": 3.042, "c": 5.807, "β": 103.736}, "PBEsol": {"a": 12.273, "b": 3.049, "c": 5.811, "β": 103.733}}, "sites_in_r²SCAN": [["Ga", "4i", 0.0907, 0.0, 0.295], ["Ga", "4i", 0.3412, 0.0, 0.1853], ["O", "4i", 0.1647, 0.0, 0.6094], ["O", "4i", 0.1733, 0.0, 0.0629], ["O", "4i", 0.4963, 0.0, 0.7561]], "starting_structure": "a measured one from the Crystallography Open Database"}}, "notes": ["VASP prints its BRMIX warning once in a charged cell's first, rough run, since that starts from neutral atoms' density. That one is harmless."], "run_times": ["r²SCAN relaxation in VASP, 4 runs (91 atoms): 628 to 1,618 s each on 16 vCPUs (AMD EPYC, Intel Xeon).", "r²SCAN force constants in VASP, 10 runs (91 atoms): 1,520 to 2,438 s each on 16 vCPUs (AMD EPYC, Intel Xeon).", "the change in the force constants, and the supercell's stability, 4 runs: 2 s each on 4 vCPUs (AMD EPYC, Intel Xeon).", "r²SCAN relaxation in VASP, 6 runs (161 atoms): 1,069 to 2,749 s each on 32 vCPUs (AMD EPYC, Intel Xeon).", "r²SCAN force constants in VASP, 18 runs (161 atoms): 1,491 to 3,997 s each on 32 vCPUs (AMD EPYC, Intel Xeon).", "HSE06 relaxation in VASP, 2 runs (91 atoms): 1,357 to 1,958 s each on 32 vCPUs (Intel Xeon).", "HSE06 force constants in VASP, 18 runs (91 atoms): 2,491 to 4,439 s each on 32 vCPUs (AMD EPYC, Intel Xeon).", "PBEsol relaxation in VASP (91 atoms): 577 s on 16 vCPUs (AMD EPYC).", "PBEsol force constants in VASP, 3 runs (91 atoms): 2,450 to 3,508 s each on 16 vCPUs (AMD EPYC)."]}